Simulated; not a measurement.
{"formula": "FePO4", "space_group": "C222_1", "property": "band gap", "method": {"name": "HSE06, without phonons or spin–orbit coupling", "program": "dft", "known_error": "In our tests on 44 magnetic insulators of 3d metals, HSE06 missed the measured gap, mostly an edge of absorption, by 0.7 eV on average, and was usually too wide."}, "notes": ["HSE06's band edges were sought on its k-mesh, at points where the ground state's bands lie at or near their edges, and where its own levels pointed to a narrower gap. So a place that symmetry doesn't fix is usually taken from those bands, and is only rough.", "Excitations within a partly filled d shell can absorb light far below this gap.", "Coordinates of k are in the reciprocal axes of the conventional cell.", "The remaining notes are on the crystal's structure and ground state.", "r²SCAN+U can choose the wrong magnetic order, or give one to a crystal that really has none."], "caution": "The crystal's structure or ground state is in some doubt; see the notes after the results.", "values": {"band_gap_eV": 4.29, "gap_type": "indirect, but nearly direct", "valence_top_at": "near k = (0, 0.8, 0.3)", "conduction_bottom_at": "zone-boundary point k = (0, 1, 0)", "least_direct_gap_eV": 4.31, "least_direct_gap_at": "near k = (0, 0.84, 0.29)", "sizes_of_the_largest_moments_within_atomic_spheres_μB": {"Fe": 3.89, "O": 0.12}}, "measured": ["Measured on FePO4 (Pnma): ordered moment 4.15 μB (for Fe, at 2 K, by neutron diffraction, on a powder)."], "structure": {"cell": {"a": 7.216, "b": 7.244, "c": 7.104}, "sites": [["Fe", "4a", 0.188, 0, 0], ["P", "4b", 0, 0.3155, 0.25], ["O", "8c", 0.0369, 0.1961, 0.0756], ["O", "8c", 0.169, 0.4378, 0.2906]], "relaxed_in": "r²SCAN+U (U = 2.5 eV on Fe)", "starting_structure": "a calculated one from the Alexandria database"}, "ground_state": {"method": "r²SCAN+U", "program": "dft", "energy_above_hull_meV_per_atom": 27, "band_gap_eV": 3.11, "magnetic_order": "antiferromagnetic"}, "notes_on_the_results": {"notes": ["The remaining notes are on the crystal's structure and ground state.", "The crystal lies 27 meV per atom above another structure of this formula, one from the Materials Project in space group P-1.", "Another structure of this formula, a measured one (COD 1518115) in space group P3_121, lies 10 meV per atom below the crystal."]}, "run_times": {"this_property": ["HSE06 single point with band energies (12 atoms, 32 k-points, bands at 2 k-points, spin-polarised): 51 s on 16 vCPUs (Intel Xeon)."]}}